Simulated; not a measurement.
{"formula": "Bi2ZnTiO6", "space_group": "I4mm", "property": "spontaneous polarisation and its reversal", "method": {"name": "r²SCAN, by the Berry phase along a path from a relaxed non-polar structure, at 0 K", "program": "The DFT code, with our own scripts for that structure, the path, the branch and the barrier", "known_error": "In our tests on 22 ferroelectric phases, the polarisation at 0 K was typically 28% from the one measured at finite temperature and usually too high, by half or more in all five with barriers under 5 meV per atom. At worst it was 6.6 times the measured one in SrBi₂Ta₂O₉ and 3.5 times in Sn₂P₂S₆, or 1.9 and 2.3 times other published values, which we took up only after seeing those misses. No measurement tests the barrier or the field."}, "notes": ["The polarisation is the change from the reference, a non-polar structure halfway to the reversed crystal, on the one branch that the Berry phase follows over 7 points of a path from there to the crystal, which are interpolated and not relaxed. It is the charge that this route carries, and one that moves other atoms, or turns whole molecules, can give another size or the opposite sign.", "The reference was relaxed with its symmetry held, and is given with its own axes, origin and order of sites.", "The shifts of the crystal's sites run from the reference to the crystal, and are measured from the mean of the O atoms.", "The reference is the top of the path. Another route could be easier.", "The ideal field comes from the path's steepest slope of the energy against the polarisation, with the whole crystal turning over at once. Real crystals switch at far lower fields, by moving the walls between domains, if they don't break down first.", "References were sought only in the crystal's primitive cell. An antipolar order that needs a larger cell wasn't tried, and could lie far lower, even below the crystal.", "Where a cation has a lone pair, as Pb, Bi and Sn can, r²SCAN can greatly overstate the polar distortion, as it did in PbTiO₃ and Sn₂P₂S₆.", "Spin–orbit coupling, which the path leaves out, may narrow the gap along it, and if it closes the gap the polarisation doesn't hold.", "The remaining notes are on the crystal's structure and ground state.", "The gap in r²SCAN is typically 20 to 30% too narrow, by our tests.", "With spin–orbit coupling a gap in r²SCAN is usually too narrow, so it needn't be nearer the real one than the gap without."], "caution": "Some of these results are doubtful; see the notes after them.", "structure": {"cell": {"a": 5.288, "c": 9.523}, "sites": [["Bi", "4b", 0, 0.5, 0], ["Zn", "2a", 0, 0, 0.2315], ["Ti", "2a", 0, 0, 0.6988], ["O", "2a", 0, 0, 0.4289], ["O", "2a", 0, 0, 0.8843], ["O", "8c", 0.2497, 0.2497, 0.6404]], "relaxed_in": "r²SCAN", "starting_structure": "a calculated one from the Open Quantum Materials Database"}, "values": {"spontaneous_polarisation_μC_per_cm2": 153, "switching_barrier_upper_bound_meV_per_atom": 230, "polar_well_depth_upper_bound_meV_per_atom": 230, "ideal_switching_field_upper_bound_MV_per_cm": 34.9, "its_components_along_the_axes_μC_per_cm2": {"c": 153}, "quanta_between_branches_μC_per_cm2": {"c": 115}, "shifts_along_the_polarisation_Å": {"Bi": 0.99, "Zn": 0.82, "Ti": 0.5, "O1": 0.27, "O2": -0.06, "O3": -0.05}, "reference_band_gap_eV": 0.87, "reference_energy_above_the_crystal_meV_per_atom": 230, "reference_structure": {"space_group": "Fm-3m", "cell": {"a": 7.822}, "sites": [["Bi", "8c", 0.25, 0.25, 0.25], ["Zn", "4a", 0, 0, 0], ["Ti", "4b", 0.5, 0.5, 0.5], ["O", "24e", 0.2548, 0, 0]]}}, "ground_state": {"method": "r²SCAN", "program": "dft", "energy_above_hull_meV_per_atom": 50, "magnetic_order": "none"}, "notes_on_the_results": {"notes": ["The path has a gap at every point that was calculated.", "The search went on to far references, which take a large shear, or a shift of over 1.2 Å for some atom or 0.56 Å as a root mean square, but any that DFT was given couldn't be relaxed, or changed too far as it relaxed.", "The remaining notes are on the crystal's structure and ground state.", "Another structure of this formula, one from the Materials Project in space group Cm, lies 15 meV per atom below the crystal."]}, "run_times": {"this_property": ["r²SCAN relaxation, 5 runs (10 atoms): from 6 s (75 k-points, 3 steps) to 30 s (75 k-points, 25 steps) on 4 vCPUs (AMD EPYC), summing to 69 s.", "r²SCAN relaxation, 2 runs (10 atoms): 9 s (150 k-points, 4 steps) and 13 s (288 k-points, 7 steps) on 16 vCPUs (Intel Xeon).", "r²SCAN single point with band energies, 2 runs (10 atoms, 75 k-points): 5 s (bands at 29 k-points) and 6 s (bands at 65 k-points) on 4 vCPUs (AMD EPYC).", "r²SCAN single point with Berry-phase polarisation, 7 runs (10 atoms, 8×8×8 k-mesh): 15 to 28 s each on 4 vCPUs, summing to 2.3 min.", "The learned potential PET-OMat, screening of polarisation-switching paths (10 atoms, 2 paths): 23 s on 4 vCPUs (AMD EPYC).", "r²SCAN single point, 2 runs (10 atoms): 6 s (288 k-points) and 12 s (660 k-points) on 4 vCPUs (AMD EPYC).", "Together these used 23 vCPU-minutes."]}}